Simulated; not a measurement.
{"subject": "Diffusion of one Rh adatom on bare wurtzite ZnO(10-10)", "series": ["Adatoms on bare wurtzite ZnO(10-10), in which the adatom changes", "Rh adatoms on bare faces of compounds and semiconductors, in which the substrate changes"], "substrate": "The cell has Zn₆₄O₆₄ and one adatom, in 12.90 × 10.39 Å at 90°, and is 24.8 Å high. The slab was cut from the bulk crystal, with 4 bilayers, of which the lowest 2 are held. Its back is bare. Its lattice constants are r²SCAN+rVV10's. The clean slab was relaxed in each semilocal method, also from one random shake, which found nothing lower by over 0.02 eV.", "method": {"r²SCAN+rVV10": "Plane-wave PAW in the DFT code, with a cutoff of 570 eV (the middle of a smooth one), 2 × 2 k-points shifted off Γ, Gaussian smearing of 0.01 eV extrapolated to zero, and a dipole correction. Spin is collinear, with a free moment. Each site and saddle is converged to 0.03 eV/Å on DFT's own forces, and each saddle's DFT curvature along its path is negative or nearly zero, unless a doubt says otherwise. Forces had an SCF tolerance of 1e-6 eV an atom, which is looser than the default. Each energy had the default, and the program's search for lower electronic states.", "rev-vdW-DF2": "Converged in the same way in the same cell, with a cutoff of 510 eV. Its points began at r²SCAN+rVV10's, and it had no search of its own for other sites or paths.", "PBEsol": "Converged in the same way in the same cell, with a cutoff of 510 eV. Its points began at r²SCAN+rVV10's, and it had no search of its own for other sites or paths.", "HSE06+D3(BJ)": "Single points on r²SCAN+rVV10's structures, at 510 eV, with the search for lower electronic states. D3 has its published weights, under which its coefficients can jump along a path, so the barriers are HSE06's without it. Only each route's highest saddle was repeated.", "search": "The learned potential PET-MAD-S v1.6.0 and then PET-OMat-S v1.0.0, corrected to this case's 53 r²SCAN+rVV10 points, proposed the structures. From 18 unlike places it found 4 sites and traced 8 paths between sites. Exchange with the surface's atoms isn't covered. Every energy here is DFT's, but which sites a saddle joins, and the stability of each point in other directions, rest on that corrected potential. Further rounds let routes stop at minima beneath the surface that lie above the lowest site, but DFT converged no lower route, so the sites and routes are the earlier rounds'.", "left_out": "The energies have no zero-point or thermal part, and no spin–orbit coupling. The cell is neutral, and the surface has no defects but those named."}, "known_errors": ["Against 87 measured barriers on flat faces, mostly of metals, r²SCAN+rVV10's median error is 26% (0.08 eV), more often too high than too low, which misses our mark of 20%. Between cases that share an adatom or a substrate and differ by over 0.1 eV, it has the right order in 169 of 186 pairs, with a mean error of 47% of the mean difference. The measurements have errors too, and those of different laboratories sometimes differ severalfold. Only 9 of them aren't on metals (Ge(001), Si(001), TiO2(110), graphene), and there the median error is 31% (0.09 eV), or 26% in PBEsol.", "Against 26 measured adsorption energies of metal atoms, nearly all on metals, r²SCAN+rVV10's median error is 26% (0.53 eV; always guessing the measured median gives 15%), and it binds too strongly in 21. That misses our mark of 10%.", "A harder search from other starts, begun on another potential, was made for 19 random cases of this sort (4 slower ones, on the less symmetric faces above all, had not ended, and may do worse). It changed 1 of 18 barriers by over 0.03 eV (+0.12 eV), and 3 more had a value in only one of the searches. Rearranged structures are only met by chance, and it met one over 0.1 eV below the usual search's lowest in 4 of those cases. In one its lowest site was 0.1 eV (3%) lower.", "Thicker or wider slabs of this sort weren't tried with an adatom."], "meanings": "An adsorption energy is from the clean slab and the free atom, and is negative where the atom binds. A barrier for hopping is the highest saddle on the lowest route that was found from the adatom's lowest site to a copy of it, less that site's energy. A structure counts as rearranged, and not as a site, if an atom of the slab has left its place, or if the adatom lies over 2 Å below where it would touch the slab from above (by covalent radii).", "doubts": ["Some of these results are doubtful; see the notes after them."], "energies_eV": {"barrier for hopping, in the easiest direction": {"r²SCAN+rVV10": 0.309, "rev-vdW-DF2": 0.287, "PBEsol": 0.387, "HSE06": 0.13}, "barrier for hopping, in any other direction": {"r²SCAN+rVV10": 0.896, "rev-vdW-DF2": 1.012, "PBEsol": 0.979, "HSE06": 0.933}, "adsorption energy": {"r²SCAN+rVV10": -2.343, "rev-vdW-DF2": -2.546, "PBEsol": -2.754, "HSE06+D3(BJ)": -1.989}, "adsorption energy in the rearranged structure": {"r²SCAN+rVV10": -2.446}}, "agreement_between_methods": ["The barrier for hopping spans 0.257 eV among these 4 methods, or 92% of their mean size.", "The adsorption energy spans 0.765 eV among these 4 methods, or 32% of their mean size.", "They agree on the sign of each energy that more than one of them gives."], "rates_per_second": {"about": "At 25, 100, 250 and 400 °C, for crossing one copy of that saddle from the site that its barrier counts from, by transition-state theory with no tunnelling or recrossing. Every method takes r²SCAN+rVV10's prefactors, which treat the adatom alone, on a held slab, as a quantum harmonic oscillator. The prefactors haven't been checked against measurements, and an error of 0.1 eV in a barrier changes a rate 49-fold at 25 °C and 5.6-fold at 400 °C.", "hopping, in the easiest direction": {"prefactor": "1.7e12, 1.7e12, 1.7e12, 1.7e12 (from vibrations of 2.5, 2.9 and 4.5 THz at the site, and 3.1 and 6.0 THz across the saddle)", "note": "The barrier is under 3 kT from 250 °C in HSE06. The motion is then no longer by separate hops, and the rate is only a scale.", "r²SCAN+rVV10": "1.0e7, 1.2e8, 1.8e9, 8.4e9", "rev-vdW-DF2": "2.4e7, 2.3e8, 3.0e9, 1.2e10", "PBEsol": "4.9e5, 1.0e7, 3.2e8, 2.2e9", "HSE06": "1.1e10, 3.0e10, 9.6e10, 1.8e11", "fastest_over_slowest": "2.2e4, 3.0e3, 3.0e2, 84"}, "hopping, in any other direction": {"prefactor": "2.3e12, 2.3e12, 2.3e12, 2.3e12 (from vibrations of 2.5, 2.9 and 4.5 THz at the site, and 3.6 and 4.0 THz across the saddle)", "r²SCAN+rVV10": "1.6e-3, 1.8e0, 5.3e3, 4.4e5", "rev-vdW-DF2": "1.8e-5, 4.9e-2, 4.0e2, 6.0e4", "PBEsol": "6.4e-5, 1.4e-1, 8.4e2, 1.1e5", "HSE06": "3.8e-4, 5.7e-1, 2.3e3, 2.3e5", "fastest_over_slowest": "91, 37, 13, 7.4"}}, "routes_in_r²SCAN+rVV10": {"barrier for hopping, in the easiest direction": "The route runs along [1-210]. On the corrected potential the route has 1 move, of 3.2 Å, and advances by (-3.2, 0.0) Å.", "barrier for hopping, in any other direction": "The route runs across [1-210]. On the corrected potential the route has 2 moves, of 1.8 and 3.4 Å, and advances by (0.0, 5.2) Å."}, "sites_and_saddles_in_r²SCAN+rVV10": {"lowest site": {"nearest_neighbours_A": "1 O at 2.22, 1 O at 2.23, 1 Zn at 2.55, 1 Zn at 2.56, 1 Zn at 2.79", "height_over_the_clean_slab's_outermost_atom_A": 1.47, "most_displaced_atom_of_the_slab": "Zn, by 0.30 Å", "adatom's_Bader_charge_e": 0.18, "adatom's_Hirshfeld_moment_muB": 1.16, "cell's_moment_muB": 1.0, "highest_filled_and_lowest_empty_level_at_the_sampled_k_points_from_the_vacuum_eV": {"r²SCAN+rVV10": [-4.77, -4.05], "HSE06+D3(BJ)": [-5.13, -3.58]}, "atoms_around_the_adatom_A": "Rh 0.00 0.00 0.00; O 1.53 0.61 -1.49; O -1.54 0.61 -1.48; Zn 1.49 -1.35 -1.57; Zn -1.50 -1.34 -1.58; Zn -0.01 1.23 -2.51; O -0.01 -2.09 -2.58; O -0.01 3.18 -2.47; Zn 3.21 1.17 -2.26; Zn -3.22 1.17 -2.26"}, "saddle of the hop in the easiest direction": {"energy_over_the_lowest_site_eV": 0.309, "nearest_neighbours_A": "1 O at 1.99, 1 Zn at 2.41", "height_over_the_clean_slab's_outermost_atom_A": 1.81, "most_displaced_atom_of_the_slab": "Zn, by 0.44 Å", "adatom's_Bader_charge_e": 0.16, "adatom's_Hirshfeld_moment_muB": 1.07, "cell's_moment_muB": 1.0, "highest_filled_and_lowest_empty_level_at_the_sampled_k_points_from_the_vacuum_eV": {"r²SCAN+rVV10": [-4.64, -3.9], "HSE06+D3(BJ)": [-5.3, -3.42]}, "adatom's_rough_share_of_the_motion_along_the_path": 0.93, "atoms_around_the_adatom_A": "Rh 0.00 0.00 0.00; O -0.01 0.48 -1.94; Zn -0.01 -1.62 -1.79; Zn 1.66 1.02 -2.70; Zn -1.69 1.02 -2.70; O 3.21 0.40 -1.78; O -3.23 0.40 -1.78; O 1.57 -2.21 -2.78; O -1.59 -2.21 -2.77; Zn 3.18 -1.42 -2.12; Zn -3.20 -1.42 -2.12"}, "saddle of the hop in another direction": {"energy_over_the_lowest_site_eV": 0.896, "nearest_neighbours_A": "1 Zn at 2.41, 1 O at 2.44, 1 Zn at 2.46", "height_over_the_clean_slab's_outermost_atom_A": 1.43, "most_displaced_atom_of_the_slab": "Zn, by 0.24 Å", "adatom's_Bader_charge_e": 0.17, "adatom's_Hirshfeld_moment_muB": 1.15, "cell's_moment_muB": 1.0, "highest_filled_and_lowest_empty_level_at_the_sampled_k_points_from_the_vacuum_eV": {"r²SCAN+rVV10": [-4.69, -4.04], "HSE06+D3(BJ)": [-5.15, -3.59]}, "adatom's_rough_share_of_the_motion_along_the_path": 0.78, "atoms_around_the_adatom_A": "Rh 0.00 0.00 0.00; Zn -1.62 -0.02 -1.78; O 0.18 -0.67 -2.34; Zn 1.89 0.14 -1.57; O -1.36 1.82 -1.39; O 1.84 2.01 -1.46; Zn 0.20 2.49 -2.28; Zn 0.20 -2.63 -2.22; O -1.44 -3.25 -1.44; O 1.79 -3.31 -1.42; O -3.18 -0.76 -2.49"}, "other site 1": {"energy_over_the_lowest_site_eV": 0.076, "nearest_neighbours_A": "1 O at 2.02, 1 Zn at 2.50", "height_over_the_clean_slab's_outermost_atom_A": 1.6, "most_displaced_atom_of_the_slab": "Zn, by 0.51 Å", "adatom's_Bader_charge_e": 0.18, "adatom's_Hirshfeld_moment_muB": 1.08, "cell's_moment_muB": 1.0, "highest_filled_and_lowest_empty_level_at_the_sampled_k_points_from_the_vacuum_eV": {"r²SCAN+rVV10": [-4.96, -3.9]}, "atoms_around_the_adatom_A": "Rh 0.00 0.00 0.00; O 0.02 -1.17 -1.65; Zn 0.02 2.01 -1.48; Zn -1.66 -0.50 -2.50; Zn 1.69 -0.50 -2.50; O -1.60 1.43 -2.60; O 1.64 1.43 -2.60; Zn 0.02 -3.03 -1.92; O -3.18 -1.19 -1.58; O 3.22 -1.19 -1.58"}, "rearranged structure": {"energy_over_the_lowest_site_eV": -0.102, "place": "beneath the surface", "nearest_neighbours_A": "1 O at 2.03, 1 O at 2.18, 1 O at 2.32, 1 Zn at 2.47, 1 Zn at 2.49, 1 Zn at 2.70, 1 Zn at 2.77, 1 Zn at 2.94", "height_over_the_clean_slab's_outermost_atom_A": -1.31, "most_displaced_atom_of_the_slab": "Zn, by 1.85 Å, with its neighbours 1 O at 1.85, 1 O at 1.93, 1 O at 1.97, 1 Rh at 2.47 Å", "adatom's_Bader_charge_e": 0.18, "adatom's_Hirshfeld_moment_muB": 0.72, "cell's_moment_muB": 1.0, "highest_filled_and_lowest_empty_level_at_the_sampled_k_points_from_the_vacuum_eV": {"r²SCAN+rVV10": [-5.04, -4.13]}, "atoms_around_the_adatom_A": "Rh 0.00 0.00 0.00; O 0.04 -1.27 -1.59; O 0.07 1.08 1.90; O -1.36 -1.24 1.40; Zn 0.32 -0.79 2.32; Zn 0.02 1.98 -1.51; Zn -1.44 2.00 1.10; Zn 1.55 2.02 1.10; Zn -1.61 -0.58 -2.39; Zn 1.72 -0.62 -2.38; Zn -3.07 -0.61 0.52; O 1.95 -1.60 1.98; O -1.60 1.37 -2.48; O 1.66 1.35 -2.46; Zn 3.17 -0.69 0.64; O -3.15 1.34 0.41; O 3.22 1.26 0.42; Zn -1.51 -3.04 0.89; Zn 0.08 -3.23 -1.58; O -3.16 -1.27 -1.41; O 3.25 -1.28 -1.35; Zn 1.71 -3.21 1.08; O 0.11 -3.88 0.33; Zn -3.17 1.98 -1.50; Zn 3.25 1.94 -1.49"}}, "clean_surface": {"band_edges_on_a_Γ_centred_2x2_mesh_from_the_vacuum_eV": {"r²SCAN+rVV10": [-5.91, -4.65], "HSE06+D3(BJ)": [-6.7, -4.17]}, "the_same_at_the_k_points_of_the_adatom's_runs,_which_can_miss_the_edges": {"r²SCAN+rVV10": [-6.07, -4.2], "HSE06+D3(BJ)": [-6.86, -3.74]}}, "free_atom": {"moment_muB": {"r²SCAN+rVV10": 3.0, "rev-vdW-DF2": 3.0, "PBEsol": 3.0, "HSE06+D3(BJ)": 3.0}}, "notes_on_the_results": {"doubts": ["r²SCAN+rVV10 converged on a lower minimum than the one given, which the search's last paths don't include, so it may have missed a lower site.", "The search met a structure in which the atom has gone beneath the surface, or displaced or reacted with its atoms, and which is 0.10 eV lower in r²SCAN+rVV10. So any barriers are those of a metastable adatom, and the barrier to that structure, which wasn't calculated, may be lower."]}, "run_times": ["r²SCAN+rVV10 relaxation of a clean slab (128 atoms): 177 s on 16 vCPUs (AMD EPYC).", "search for sites and paths on the learned potential PET-MAD-S v1.6.0 (129 atoms): 395 s on 16 vCPUs (AMD EPYC).", "r²SCAN+rVV10 single points that steer the search in the DFT code, 9 runs (129 atoms): 306 to 2,471 s each on 16 vCPUs (AMD EPYC, AMD EPYC 9755, Intel Xeon, Intel Xeon 6975P-C).", "search for sites and paths on the learned potential PET-OMat-S v1.0.0, corrected to the DFT points so far, 7 runs (129 atoms): 191 to 360 s each on 16 vCPUs (AMD EPYC, Intel Xeon).", "r²SCAN+rVV10 points that settle a minimum, and its search for lower states, in the DFT code, 4 runs (129 atoms): 657 to 2,622 s each on 16 vCPUs (AMD EPYC, Intel Xeon).", "r²SCAN+rVV10 points that settle a saddle, and its search for lower states, in the DFT code, 3 runs (129 atoms): 1,185 to 6,960 s each on 16 vCPUs (AMD EPYC, Intel Xeon).", "r²SCAN+rVV10 single point of a clean slab, with the search for lower states, in the DFT code (128 atoms): 124 s on 16 vCPUs (AMD EPYC).", "r²SCAN+rVV10 states of a free atom in the DFT code (1 atoms): 56 s on 8 vCPUs (AMD EPYC).", "r²SCAN+rVV10 single point of a clean slab, for its band edges, in the DFT code (128 atoms): 7 s on one H200.", "r²SCAN+rVV10 single points for the adatom's vibrations in the DFT code, 3 runs (129 atoms): 757 to 2,530 s each on 16 vCPUs (AMD EPYC, AMD EPYC 9755, Intel Xeon).", "rev-vdW-DF2 relaxation of a clean slab, 2 runs (128 atoms): 33 to 136 s each on 16 vCPUs (AMD EPYC).", "rev-vdW-DF2 single point of a clean slab, with the search for lower states, in the DFT code (128 atoms): 88 s on 16 vCPUs (AMD EPYC).", "rev-vdW-DF2 states of a free atom in the DFT code (1 atoms): 38 s on 8 vCPUs (AMD EPYC).", "rev-vdW-DF2 points that settle a minimum, and its search for lower states, in the DFT code, 2 runs (129 atoms): 452 to 629 s each on 16 vCPUs (AMD EPYC, Intel Xeon).", "rev-vdW-DF2 points that settle a saddle, and its search for lower states, in the DFT code, 2 runs (129 atoms): 674 to 848 s each on 16 vCPUs (Intel Xeon, Intel Xeon 6975P-C).", "PBEsol relaxation of a clean slab, 2 runs (128 atoms): 18 to 107 s each on 16 vCPUs (AMD EPYC).", "PBEsol single point of a clean slab, with the search for lower states, in the DFT code (128 atoms): 101 s on 16 vCPUs (AMD EPYC).", "PBEsol states of a free atom in the DFT code (1 atoms): 18 s on 8 vCPUs (AMD EPYC).", "PBEsol points that settle a minimum, and its search for lower states, in the DFT code, 2 runs (129 atoms): 478 to 673 s each on 16 vCPUs (Intel Xeon).", "PBEsol points that settle a saddle, and its search for lower states, in the DFT code, 2 runs (129 atoms): 517 to 669 s each on 16 vCPUs (AMD EPYC, Intel Xeon).", "HSE06+D3(BJ) single point of a clean slab, with the search for lower states, in the DFT code (128 atoms): 51 s on one H200.", "HSE06+D3(BJ) states of a free atom in the DFT code (1 atoms): 57 s on 8 vCPUs (AMD EPYC).", "HSE06+D3(BJ) single point of a clean slab, for its band edges, in the DFT code (128 atoms): 11 s on one H200.", "HSE06+D3(BJ) single points, with the search for lower states, in the DFT code (129 atoms): 6,884 s on 32 vCPUs (AMD EPYC)."]}